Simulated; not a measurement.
{"formula": "Ba3Sn2O7", "space_group": "I4/mmm", "property": "relaxed structure and formation energy", "method": {"name": "r²SCAN", "program": "dft", "known_error": "On oxides and halides in our tests, it missed measured formation enthalpies by 0.07 eV per atom and volumes by 1% on average. Its competing phases and elements may have used any of our builds. Put on one zero, their energies agreed within 0.13 meV per atom in nine of ten, but about one magnetic run in fifty ended in another state."}, "notes": ["A learned potential took the relaxation's first steps, and DFT finished it. No distortion of lower symmetry was looked for, except any that an order of spins or orbitals brings, so the crystal may be unstable against one.", "The values with spin–orbit coupling rest on a further run, with no atom moved. All the others leave it out.", "The hull is built from a list of measured and predicted phases of these elements, in the same method. Most of those were relaxed by a learned potential and then loosely by DFT, which in a few left the potential's cell as it was.", "A label such as Ba1 counts that element's sites, in the structure's order.", "The formation energy is relative to bcc Ba, grey Sn and O₂ molecules.", "Our list of phases has no other structure of this formula, so none was compared.", "The gap in r²SCAN is typically 20 to 30% too narrow, by our tests."], "structure": {"cell": {"a": 4.148, "c": 21.564}, "sites": [["Ba", "2a", 0, 0, 0], ["Ba", "4e", 0, 0, 0.1853], ["Sn", "4e", 0, 0, 0.4038], ["O", "2b", 0, 0, 0.5], ["O", "4e", 0, 0, 0.3084], ["O", "8g", 0, 0.5, 0.0952]], "relaxed_in": "r²SCAN", "before_relaxation": {"source": "a calculated one from the Open Quantum Materials Database", "space_group": "I4/mmm", "cell": {"a": 4.171, "c": 21.627}, "sites": [["Ba", "2a", 0, 0, 0], ["Ba", "4e", 0, 0, 0.1852], ["Sn", "4e", 0, 0, 0.4034], ["O", "2b", 0, 0, 0.5], ["O", "4e", 0, 0, 0.3075], ["O", "8g", 0, 0.5, 0.0953]]}}, "values": {"formation_energy_eV_per_atom": -2.552, "energy_above_hull_meV_per_atom": 0, "cohesive_energy_eV_per_atom": 5.26, "band_gap_eV": 2.62, "gap_is_direct": false, "least_direct_gap_eV": 2.95, "density_g_per_cm3": 6.81, "volume_Å3_per_atom": 15.46, "magnetic_order": "none", "formation_energy_with_spin_orbit_eV_per_atom": -2.548, "band_gap_with_spin_orbit_eV": 2.62, "least_direct_gap_with_spin_orbit_eV": 2.9, "dimensions_of_bonding": 3, "is_polar": false, "nearest_neighbours_Å": {"Sn–O": 2.06, "Ba–O": 2.65}, "neighbours": {"Ba1": "12 O (8 at 2.92 and 4 at 2.93 Å) [BaO₁₂ cuboctahedron]", "Ba2": "9 O (1 at 2.65, 4 at 2.84 and 4 at 2.94 Å)", "Sn": "6 O (1 at 2.06 and 5 at 2.07 Å) [SnO₆ octahedron]", "O1": "2 Sn at 2.07 Å (180° apart) and 4 Ba at 2.93 Å", "O2": "1 Sn at 2.06 Å and 5 Ba (1 at 2.65 and 4 at 2.94 Å)", "O3": "2 Sn at 2.07 Å (179° apart) and 4 Ba (2 at 2.84 and 2 at 2.92 Å)"}, "shortest_distances_of_other_pairs_Å": {"Ba–Sn": 3.51, "Ba–Ba": 3.99}, "lowest_mixture_of_other_formulas": [{"formula": "Ba4Sn3O10", "space_group": "I4/mmm", "share_of_atoms": 0.708, "formation_energy_eV_per_atom": -2.526, "structure_is_by_analogy": true}, {"formula": "Ba2SnO4", "space_group": "I4/mmm", "share_of_atoms": 0.292, "formation_energy_eV_per_atom": -2.612, "structure_is_from": "the Materials Project"}], "energy_above_that_mixture_meV_per_atom": -1}, "notes_on_the_results": {"notes": ["Through its 12 O, Ba1 shares faces with 6 Ba and 8 Sn, and corners with 12 Ba. Through its 9 O, Ba2 shares faces with 5 Ba and 4 Sn, edges with 4 Ba, and corners with 8 Ba and 1 Sn. Through its 6 O, Sn shares faces with 8 Ba, and corners with 1 Ba and 5 Sn (Sn–O–Sn 179 to 180°).", "No moments survive from a start with parallel spins.", "The band gap is indirect, from the zone-boundary point k = (0.5, 0.5, 0) to Γ. The least direct gap lies at Γ. Here k is in the reciprocal axes of the conventional cell."]}, "run_times": {"relaxation_and_ground_state": ["The learned potential PET-MAD, first guess at the structure, which DFT may not use (12 atoms): 17 s on 4 vCPUs (AMD EPYC).", "r²SCAN single point, 3 runs (12 atoms): from 5 s (64 k-points, spin-polarised) to 11 s (243 k-points) on 4 vCPUs, summing to 24 s.", "r²SCAN relaxation (12 atoms, 64 k-points, 5 steps): 10 s on 4 vCPUs (Intel Xeon Platinum 8488C).", "r²SCAN single point with band energies, 3 runs (12 atoms, 64 k-points): from 5 s (bands at 17 k-points) to 9 s (bands at 24 k-points) on 4 vCPUs, summing to 23 s.", "r²SCAN+SOC single point with band energies (12 atoms, 49 k-points, bands at 8 k-points): 17 s on 4 vCPUs (AMD EPYC).", "Together these used 6.1 vCPU-minutes."]}}